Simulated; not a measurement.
{"formula": "BiF3", "space_group": "Pnma", "property": "elastic stiffness", "method": {"name": "r²SCAN, from the stresses under strains of about 1% with the atoms relaxed, at 0 K", "program": "dft", "known_error": "In our tests of r²SCAN on semiconductors and insulators without moments, the bulk modulus was typically 6% from the measured one (167 crystals), and the shear modulus 4%, mostly too high (57)."}, "notes": ["The constants are the independent ones, in Voigt's notation, with x along a and y in the plane of a and b.", "The first three moduli are a polycrystal's, as Hill's means of Reuss's and Voigt's bounds, and they give the sound speeds and the Debye temperature. The hydrostatic bulk modulus is a single crystal's, in the limit of zero pressure. The minimum conductivity is Cahill's estimate of what vibrations alone would carry in the same solid fully disordered, at high temperature, and isn't the crystal's.", "An elastically stable crystal can still have unstable vibrations.", "The values leave out spin–orbit coupling.", "The remaining notes are on the crystal's structure and ground state.", "Without spin–orbit coupling, the gap in r²SCAN of a compound of Pb, Bi or Po can be far wider than the real one, as it is in PbTe and Bi₂Te₃.", "With spin–orbit coupling a gap in r²SCAN is usually too narrow, so it needn't be nearer the real one than the gap without."], "caution": "Some of these results are doubtful; see the notes after them.", "structure": {"cell": {"a": 6.554, "b": 7.05, "c": 4.814}, "sites": [["Bi", "4c", 0.1373, 0.25, 0.0358], ["F", "4c", 0.4633, 0.25, 0.8759], ["F", "8d", 0.1641, 0.5593, 0.8592]], "relaxed_in": "r²SCAN", "starting_structure": "a calculated one from the Materials Project"}, "values": {"bulk_modulus_GPa": 61.6, "shear_modulus_GPa": 33.5, "young_modulus_GPa": 85.0, "poisson_ratio": 0.27, "elastically_stable": true, "elastic_constants_GPa": {"C11": 137, "C12": 79.3, "C13": 47.7, "C22": 195, "C23": 55.0, "C33": 42.5, "C44": 36.8, "C55": 65.9, "C66": 36.7}, "density_g_per_cm3": 7.94, "hydrostatic_bulk_modulus_GPa": 41.1, "bulk_modulus_bounds_GPa": [41.1, 82.1], "shear_modulus_bounds_GPa": [26.2, 40.7], "universal_anisotropy_index": 3.8, "bulk_over_shear_modulus": 1.84, "young_moduli_along_x_y_z_GPa": [81.2, 120, 20.9], "linear_compressibilities_along_x_y_z_per_TPa": [-0.99, -2.23, 27.5], "longitudinal_sound_speed_km_per_s": 3.66, "transverse_sound_speed_km_per_s": 2.05, "mean_sound_speed_km_per_s": 2.28, "debye_temperature_K": 283, "minimum_lattice_thermal_conductivity_W_per_m_K": 0.75}, "measured": ["Measured on BiF3 (phase not stated): density 8.25 g/cm³ (293 K).", "Measured on BiF3 (phase not stated): density 7.9 g/cm³.", "Measured on BiF3 (cubic, Fm-3m): density 8.3 g/cm³ (298 K)."], "ground_state": {"method": "r²SCAN", "program": "dft", "energy_above_hull_meV_per_atom": 0, "magnetic_order": "none"}, "notes_on_the_results": {"notes": ["The crystal is so anisotropic that its polycrystal's moduli are only a rough guide."]}, "run_times": {"this_property": ["r²SCAN relaxation in a fixed cell for the elastic constants, 7 runs (16 atoms, 72 k-points): from 7 s (4 steps) to 14 s (6 steps) on 16 vCPUs (AMD EPYC), summing to 77 s."]}}